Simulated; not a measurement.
{"property": "energy of a planar fault", "host": "Pt3Ti", "host_structure": "L1₂", "fault": "superlattice extrinsic stacking fault on (1 1 1), with a shift of 1/3[-1 -1 2] on each of two neighbouring planes", "series": ["The superlattice extrinsic stacking fault on (1 1 1), with a shift of 1/3[-1 -1 2] on each of two neighbouring planes in L1₂ crystals", "Planar faults in L1₂ Pt3Ti"], "definition": "The energy is the excess over the perfect crystal, for each unit of the fault's area. A negative energy means that the faulted crystal lies below the perfect one.", "method": "r²SCAN, with plane waves and PAW, in a periodic cell of 44 atoms with no vacuum, and one fault in its 25 Å. The learned potential PET-MAD relaxed 4 shaken starts, and 4 in cells doubled in the plane. r²SCAN relaxed the ideal structure, the potential's lowest and a shake of the best, with the atoms and the cell's third vector free. No atom was added or removed. The plane waves faded out smoothly about a cutoff of 570 eV, with Gaussian smearing of 0.2 eV, and energies are taken to zero width. It was relaxed on 8×8×2 (generalised) k-points, and its energy is on 15×15×6 (generalised). The DFT code's search for lower electronic states ran on each final structure, on the coarser mesh, and included magnetic ones. PBEsol, RPBE and LDA repeated it as single points on r²SCAN's structures, at 330, 330 and 330 eV. The structures were scaled by 0.995 for PBEsol, 1.013 for RPBE and 0.988 for LDA, which brings the pure host to that functional's own volume. There is no spin–orbit coupling, and no vibration or temperature. Neighbours are listed out to 3.38 Å, or to 1.22 times the nearest one's distance if that is more.", "known_errors": "This method missed its check against measurements. On 15 faults in eight ordered metals the median error was 41% (57 mJ/m²), 13 were too high, seven of them twofold or more, and only 52 of 75 pairs were in the right order. Cells half as long again moved 14 faults' energies by 1.2 mJ/m² (0.5%) on average, and at most by 9 (2.5%). A search with about three times the starts changed none of 19 boundaries drawn at random. A metal's expansion is an estimate, corrected by the finer mesh's stress and a guessed stiffness, and can differ by 0.05 Å from its relaxed structure's.", "fault_energy_mJ_per_m2": {"r2SCAN": -78.2, "PBEsol": -76.3, "RPBE": -74.4, "LDA": -80.3}, "agreement": "The methods agree on the sign. They span 5.9, or 8% of their mean size.", "at_the_fault_r2SCAN": {"energy_for_each_cell_of_the_plane_meV": -130.1, "area_of_that_cell_ang2": 26.63, "on_the_coarser_mesh_mJ_per_m2": -79.5, "expansion_along_the_normal_ang": 0.01, "nearest_inequivalent_atoms": [{"element": "Pt", "height_ang": -4.55, "neighbours_ang": "1 Ti at 2.761, 4 Pt at 2.766, 2 Ti at 2.775, 2 Pt at 2.778, 1 Ti at 2.782, 2 Pt at 2.788", "bader_charge_e": -0.56}, {"element": "Ti", "height_ang": -4.44, "neighbours_ang": "3 Pt at 2.695, 6 Pt at 2.775, 3 Pt at 2.860", "bader_charge_e": 1.7}, {"element": "Pt", "height_ang": -2.27, "neighbours_ang": "1 Ti at 2.695, 6 Pt at 2.774, 3 Ti at 2.774, 2 Pt at 2.788", "bader_charge_e": -0.59}, {"element": "Ti", "height_ang": -2.27, "neighbours_ang": "6 Pt at 2.773, 6 Pt at 2.781", "bader_charge_e": 1.7}, {"element": "Pt", "height_ang": 0.0, "neighbours_ang": "8 Pt at 2.775, 2 Ti at 2.773, 2 Ti at 2.780", "bader_charge_e": -0.56}, {"element": "Ti", "height_ang": 0.0, "neighbours_ang": "12 Pt at 2.775", "bader_charge_e": 1.71}]}, "starts_on_the_coarser_mesh_r2SCAN": [{"start": "the ideal structure", "atoms": 44, "energy_mJ_per_m2": -79.5, "sideways_move_from_the_ideal_ang": 0.0, "ended": "as the one given"}, {"start": "the potential's lowest", "atoms": 44, "energy_mJ_per_m2": -79.6, "sideways_move_from_the_ideal_ang": 0.0}, {"start": "a shake of the best", "atoms": 44, "energy_mJ_per_m2": -79.5, "sideways_move_from_the_ideal_ang": 0.0}], "perfect_crystal_r2SCAN": {"space_group": "Pm-3m (221)", "unstrained_cell_to_which_the_indices_refer": {"a_ang": 3.921, "b_ang": 3.921, "c_ang": 3.921, "alpha": 90.0, "beta": 90.0, "gamma": 90.0}, "bulk_modulus_at_fixed_shape_and_sites_GPa": 258, "atoms": [{"element": "Pt", "neighbours_ang": "8 Pt at 2.773, 4 Ti at 2.773", "bader_charge_e": -0.57}, {"element": "Ti", "neighbours_ang": "12 Pt at 2.773", "bader_charge_e": 1.7}]}, "structure_r2SCAN": {"space_group": "R-3m (166)", "cell_ang": [[5.545, 0.0, 0.0], [2.773, 4.802, 0.0], [-2.773, 1.601, 24.913]], "atoms_ang": ["Pt 4.158 4.002 1.122", "Pt 5.545 1.600 1.122", "Pt 6.932 4.002 1.122", "Ti 2.773 1.601 1.143", "Pt 4.157 0.801 3.379", "Pt 2.773 3.199 3.379", "Pt 1.388 0.801 3.379", "Ti 5.545 3.202 3.388", "Pt 1.389 2.400 5.636", "Pt 5.545 4.805 5.636", "Pt 4.156 2.400 5.636", "Ti 2.773 4.802 5.748", "Pt 4.159 4.002 7.917", "Pt 0.000 1.601 7.917", "Pt 1.386 4.002 7.917", "Ti 2.773 1.601 7.913", "Pt 1.386 2.401 10.186", "Pt 5.545 4.802 10.186", "Pt 4.159 2.401 10.186", "Ti 2.773 4.802 10.186", "Pt -1.386 0.800 12.456", "Pt 2.773 3.202 12.456", "Pt 1.386 0.800 12.456", "Ti 0.000 3.202 12.460", "Pt 1.384 2.403 14.737", "Pt 5.545 4.799 14.737", "Pt 4.162 2.403 14.737", "Ti 2.773 4.802 14.624", "Pt 4.161 4.001 16.993", "Pt 0.000 1.603 16.993", "Pt 1.384 4.001 16.993", "Ti 2.773 1.601 16.985", "Pt 1.387 5.602 19.251", "Pt 2.773 3.202 19.251", "Pt 4.158 5.602 19.251", "Ti 0.000 3.202 19.229", "Pt 1.386 2.401 21.512", "Pt 0.000 4.802 21.512", "Pt -1.386 2.401 21.512", "Ti 2.773 4.802 21.514", "Pt 4.159 4.002 23.774", "Pt 0.000 1.601 23.774", "Pt 1.386 4.002 23.774", "Ti 2.773 1.601 23.772"]}, "run_times": ["r²SCAN relaxation of the perfect crystal, in the DFT code (4 atoms): 29 s on 8 vCPUs (AMD EPYC).", "a search of a boundary's structures on the learned potential PET-MAD (44 atoms): 53 s on 16 vCPUs (Intel Xeon).", "r²SCAN relaxation of a fault, with single points of it and of the perfect crystal, in the DFT code (44 atoms): 2,432 s on 16 vCPUs (AMD EPYC).", "PBEsol search for the perfect crystal's volume, in the DFT code (4 atoms): 9 s on 8 vCPUs (Intel Xeon).", "PBEsol single points on r²SCAN's structures, in the DFT code (44 atoms): 467 s on 16 vCPUs (AMD EPYC 9755).", "RPBE search for the perfect crystal's volume, in the DFT code (4 atoms): 10 s on 8 vCPUs (Intel Xeon).", "RPBE single points on r²SCAN's structures, in the DFT code (44 atoms): 395 s on 16 vCPUs (AMD EPYC 9755).", "LDA search for the perfect crystal's volume, in the DFT code (4 atoms): 8 s on 8 vCPUs (Intel Xeon).", "LDA single points on r²SCAN's structures, in the DFT code (44 atoms): 392 s on 16 vCPUs (AMD EPYC 9755)."]}